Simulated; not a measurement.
{"formula": "VNi7", "space_group": "Fm-3m", "property": "magnetic ground state among collinear orders", "method": {"name": "r²SCAN", "program": "dft", "known_error": "On metals of V to Ni other than oxides and halides in our tests, it told rightly whether a magnet has a net moment or is an antiferromagnet in 82 of 96, made strong magnets' net moments 14% too large on average, and gave moments to 13 of 22 that have no magnetic order. Its competing phases and elements may have used any of our builds. Put on one zero, their energies agreed within 0.13 meV per atom in nine of ten, but about one magnetic run in fifty ended in another state."}, "notes": ["The moments are spins alone, and a site's is that within a sphere whose radius is about 0.4 of its atom's shortest bond.", "A label such as Ni1 counts that element's sites, in the structure's order.", "Moments that are too large can reverse the polarisation's sign, as they do in iron.", "In our tests r²SCAN made most magnetic metals' net moments too large, a few by over half. A weak moment can be several times too large, and even a large one may not be real."], "caution": "Some of these results are doubtful; see the notes after them.", "structure": {"cell": {"a": 7}, "sites": [["V", "4a", 0, 0, 0], ["Ni", "4b", 0.5, 0.5, 0.5], ["Ni", "24d", 0, 0.25, 0.25]], "relaxed_in": "r²SCAN", "starting_structure": "a calculated one from the Alexandria database"}, "values": {"magnetic_order": "ferrimagnetic", "kind_of_order_is_decided_in_this_method": true, "net_moment_μB_per_formula_unit": 2.38, "magnetisation_T": 0.32, "site_moments_μB": {"V": -0.57, "Ni1": 0.98, "Ni2": 0.38}, "spin_polarisation_at_fermi_level_percent": -81, "list_of_orders": [{"order": "the ground state's order (spins opposed in all of the Ni2–V pairs at 2.47 Å and none of the Ni2–Ni2 pairs at 3.50 Å)", "energy_meV_per_magnetic_atom": 0}, {"order": "spins opposed in 1/3 of the Ni2–Ni2 pairs at 3.50 Å (no moment on V and 0.2 to 0.8 μB on only 3/7 of the Ni)", "energy_meV_per_magnetic_atom": 65}, {"order": "no moments", "energy_meV_per_magnetic_atom": 83}]}, "ground_state": {"method": "r²SCAN", "program": "dft", "energy_above_hull_meV_per_atom": 65}, "notes_on_the_results": {"notes": ["By their coarse meshes of k-points, the list's energies can be several meV off.", "The polarisation is averaged over about 0.1 eV, and is negative since it favours the minority spin.", "Spins are opposed in all of the Ni1–V pairs at 3.50 Å and in none of the Ni1–Ni1 pairs at 4.95 Å.", "This is the lowest state found from 23 collinear starts. The list's distances and energies, per magnetic atom, are from rougher runs with fewer k-points, on the structure relaxed from parallel spins. Some spins of a parallel start turned over by themselves, so there is no relaxed parallel state to compare with. The atoms that count as magnetic here are all of the V and 1/7 of the Ni."]}}